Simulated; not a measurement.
{"material": "amorphous SiO₂/largely crystalline HfO₂ with an oxide layer of 50% Al and 50% Mg, at 3.6×10¹⁴ cations/cm²", "family": "thinner and thicker dipole layers between amorphous silica and largely crystalline hafnia", "design": {"dopant": "Mg", "codopant": "Al", "share": 50, "cations": 4}, "added_cations_1e14_per_cm2": {"Al": 1.81, "Mg": 1.81}, "method": "Learned potentials made this structure. NEP89 quenched the two films, and PET-MAD relaxed them, and then, with every mass set to 25 u, melted the middle of the stack at 5000 K, held it at 3200 K for 4.5 ps, cooled it to 1400 K in 9 ps and then to 100 K, and relaxed it. r²SCAN at 500 eV (PAW, Γ point, dipole correction) then relaxed it for up to 12 steps, towards 0.12 eV/Å. Atoms tagged 0 stayed where the potentials put them, and those tagged 2 moved as one body. The undoped stacks' and crystalline oxides' values were calculated beforehand in the DFT code, with the same PAW files. A threshold shift is the vacuum step of a blank, which is the same stack with a layer of HfO₂, less this stack's. The blank's layer has as many cations as this one. What HSE06 adds to the blank is taken from a blank with eight. No cell was tested for whether bonds still join the silica to the hafnia.", "check_against_measurements": "At this dose the method failed its check. With La, Al and Y, mean shifts from the blank were 0.165 V off, where predicting no shift gives 0.166, though the three came out in the measured order. From the stack with no layer, which wasn't the check's zero, they were 0.05 V off. The measured values were interpolated or scaled from other doses, and the other elements and quantities are unchecked at this one. Measured with Al alone, in other stacks: +40 mV for each 10¹⁴/cm² (Suarez-Segovia et al., IEEE Electron Device Letters), and +0.12 V for 0.56 nm of its oxide (Zheng et al., IEEE Transactions on Electron Devices, 2022). Measured with Mg alone, in other stacks: −0.2 V (Ritzenthaler et al., ICICDT 2015) and −0.5 V (Sato et al., VLSI Symposium 2008), both at unknown doses.", "limits": "There is no silicon channel, gate metal or fixed charge, and the layer was put at the interface by hand. The potentials have no explicit long-range electrostatics. PET-MAD's energies favour large dipoles more than r²SCAN's do, so it probably exaggerates differences between layers. The slab's free faces can set its gap. The melt's height is fixed by an assumed volume for each oxide, which the added thickness mostly repeats.", "note": "This is one small glass. Its step scatters from glass to glass by 0.6 to 1.2 V, depending on the layer, so only the mean of many is a prediction. A state's shares are as the DFT code divides it among the atoms, and another division would give other shares.", "zero_of_the_shifts": "The blank only adds HfO₂ to HfO₂, which should shift nothing, yet its vacuum step lies 0.21 ± 0.05 V from that of the stack with no layer, for an unknown cause. So the zero of these shifts is unsure by about that much, and those from the blank were mostly more negative than the measured ones. This layer's mean shift is negative from the blank and positive from the stack with no layer, so the calculation doesn't show which way it moves a threshold.", "threshold_shift_of_all_cells_V": {"mean": -0.054, "standard_error": 0.075, "cells": 126, "mean_from_the_stack_with_no_layer": 0.156}, "r2SCAN": {"vacuum_step_hafnia_less_silica_eV": -1.15, "slab_gap_eV": 3.66, "highest_filled_state_shares": {"Si": 0.0, "O": 0.95, "Hf": 0.05, "Al": 0.0, "Mg": 0.0}, "lowest_empty_state_shares": {"Si": 0.0, "O": 0.41, "Hf": 0.59, "Al": 0.0, "Mg": 0.0}, "threshold_shift_V": -1.019, "largest_force_left_eV_per_angstrom": 0.101, "dopants": {"Al": {"effective_coordination_number": 3.94, "oxygen_bond_angstrom": 1.757, "share_of_its_oxygens_on_Si": 0.62, "share_of_its_oxygens_on_Hf": 0.62}, "Mg": {"effective_coordination_number": 3.57, "oxygen_bond_angstrom": 1.971, "share_of_its_oxygens_on_Si": 0.8, "share_of_its_oxygens_on_Hf": 0.4}}, "Si_O_Si_bridges": 41, "oxygens_on_one_Si": 14, "O_O_bonds": 0}, "structure_from_the_learned_potentials": {"cell_angstrom": [10.5, 10.5, 28.0], "elements": "Si Si O O Si O Si O Si Si O O O O O O Si O O Si O O Si O O O O O Si O O O O Si O O Si Si O O Si O Si Si O O Si Si O O O O O O Si O O O O O O O Si O O Si O Si Si O O Si O O O O O O Hf O Hf O O O Hf O O O O O O O Hf O O Hf O O O Hf O Hf Hf Hf Hf O Hf O Hf Hf O Hf O O O O O Hf O O Hf Hf O O Hf Hf O O O O O O O O O Hf Hf O O O Hf O Hf Hf O O Al Mg O O Mg O Al", "tags": "010100001110000111011110010011111110011000011100010101100011100111101110222111122111211111221222111121221221211221212112212121111211122211211112111111111", "positions_angstrom": [[4.026, 0.804, 6.261], [9.234, 2.943, 13.586], [7.85, 9.579, 5.415], [7.998, 6.177, 10.208], [6.425, 9.243, 6.173], [7.815, 1.216, 8.629], [9.622, 6.257, 6.09], [5.628, 2.714, 8.908], [3.528, 5.144, 13.224], [2.632, 2.749, 10.689], [0.476, 5.829, 11.76], [0.784, 2.546, 5.57], [5.471, 4.987, 5.621], [0.204, 5.222, 5.39], [9.85, 6.064, 7.709], [4.046, 6.407, 14.193], [7.203, 2.528, 9.355], [1.705, 10.046, 9.74], [6.724, 6.075, 7.682], [7.201, 5.353, 9.046], [1.588, 6.138, 9.416], [3.562, 3.949, 10.21], [0.076, 4.304, 11.32], [9.876, 7.841, 5.743], [8.093, 5.905, 5.581], [4.613, 0.386, 13.636], [2.8, 4.302, 5.509], [1.184, 4.244, 7.583], [7.36, 6.781, 11.601], [7.246, 2.569, 10.93], [2.084, 7.972, 11.175], [2.207, 2.007, 9.343], [4.152, 1.391, 16.083], [4.743, 4.02, 9.157], [7.846, 3.912, 8.682], [3.598, 0.368, 7.794], [8.024, 10.09, 8.538], [1.812, 6.431, 11.021], [2.433, 4.468, 14.218], [4.524, 2.376, 6.105], [1.084, 0.961, 5.873], [5.212, 10.276, 5.789], [9.383, 9.387, 5.985], [7.413, 9.148, 11.394], [10.242, 4.367, 9.743], [3.62, 1.888, 11.639], [1.238, 4.073, 5.971], [2.177, 0.593, 8.583], [4.113, 4.438, 7.762], [4.612, 9.209, 15.794], [6.049, 7.687, 5.774], [5.785, 5.066, 9.876], [2.629, 0.649, 5.393], [8.161, 9.517, 10.023], [4.841, 0.17, 15.236], [6.734, 9.429, 7.775], [9.28, 9.691, 7.59], [1.032, 0.646, 7.461], [9.355, 3.818, 12.229], [1.348, 3.291, 11.5], [3.028, 5.736, 11.82], [10.432, 10.447, 5.292], [4.257, 4.004, 6.204], [7.022, 10.396, 12.268], [6.956, 5.674, 12.665], [1.464, 9.451, 11.253], [0.033, 9.342, 11.95], [0.467, 5.274, 8.603], [3.294, 0.922, 12.875], [8.363, 7.988, 12.228], [2.42, 10.234, 12.302], [6.55, 6.152, 6.088], [5.512, 9.808, 21.896], [7.978, 8.389, 20.554], [2.962, 9.932, 22.01], [8.495, 10.021, 14.531], [3.731, 3.076, 18.151], [0.118, 1.027, 19.959], [9.829, 8.714, 13.816], [10.485, 9.96, 22.053], [9.814, 1.385, 21.7], [2.44, 1.703, 14.023], [0.248, 8.252, 19.977], [6.854, 5.076, 15.904], [9.581, 4.723, 21.567], [0.689, 9.774, 14.703], [0.805, 2.941, 18.5], [6.85, 6.229, 18.351], [6.352, 2.941, 17.557], [0.237, 4.932, 19.948], [3.073, 6.589, 21.937], [8.002, 4.537, 20.383], [2.834, 3.05, 15.761], [0.577, 3.048, 21.846], [8.446, 6.415, 22.028], [6.733, 9.993, 20.327], [6.445, 0.581, 15.34], [4.825, 4.188, 13.091], [5.371, 4.922, 19.883], [2.92, 6.158, 15.916], [5.541, 1.333, 20.091], [5.188, 8.522, 17.677], [4.217, 8.272, 21.448], [1.907, 3.044, 20.321], [7.953, 10.102, 16.607], [2.73, 8.298, 20.034], [1.618, 9.995, 20.403], [10.168, 1.658, 13.546], [4.269, 1.085, 21.7], [0.206, 1.089, 17.806], [9.13, 7.297, 15.054], [9.639, 8.064, 21.605], [0.386, 6.475, 21.909], [5.502, 8.265, 19.759], [2.807, 4.837, 20.093], [8.921, 4.484, 17.377], [5.794, 1.776, 22.708], [5.378, 4.777, 17.787], [9.694, 9.643, 17.365], [8.664, 2.995, 22.409], [6.943, 6.364, 20.51], [0.305, 4.904, 17.922], [8.052, 0.905, 20.979], [4.328, 6.686, 17.297], [4.336, 4.972, 21.602], [8.139, 6.543, 16.649], [8.841, 1.532, 16.901], [1.165, 1.716, 16.159], [1.656, 6.501, 18.298], [3.493, 3.049, 21.771], [1.468, 10.05, 18.298], [1.627, 7.62, 15.96], [9.754, 6.812, 17.769], [5.565, 6.801, 21.884], [2.747, 1.18, 20.179], [1.7, 6.499, 20.339], [7.968, 3.263, 16.221], [6.764, 10.354, 18.249], [6.025, 4.328, 22.388], [4.323, 4.413, 16.029], [4.871, 1.491, 18.12], [7.035, 8.275, 16.675], [0.732, 8.228, 17.598], [6.854, 2.842, 21.469], [7.657, 2.411, 13.832], [4.2, 10.132, 18.248], [7.362, 0.655, 13.761], [5.82, 5.451, 14.32], [9.407, 3.83, 14.907], [1.708, 4.58, 16.546], [6.36, 3.877, 11.948], [6.285, 7.967, 11.154], [0.888, 0.965, 14.552]]}, "structure_after_r2SCAN": {"cell_angstrom": [10.5, 10.5, 28.0], "elements": "Si Si O O Si O Si O Si Si O O O O O O Si O O Si O O Si O O O O O Si O O O O Si O O Si Si O O Si O Si Si O O Si Si O O O O O O Si O O O O O O O Si O O Si O Si Si O O Si O O O O O O Hf O Hf O O O Hf O O O O O O O Hf O O Hf O O O Hf O Hf Hf Hf Hf O Hf O Hf Hf O Hf O O O O O Hf O O Hf Hf O O Hf Hf O O O O O O O O O Hf Hf O O O Hf O Hf Hf O O Al Mg O O Mg O Al", "tags": "010100001110000111011110010011111110011000011100010101100011100111101110222111122111211111221222111121221221211221212112212121111211122211211112111111111", "positions_angstrom": [[4.026, 0.804, 6.261], [9.334, 3.011, 13.595], [7.85, 9.579, 5.415], [8.004, 6.213, 10.186], [6.425, 9.243, 6.173], [7.815, 1.216, 8.629], [9.622, 6.257, 6.09], [5.628, 2.714, 8.908], [3.629, 5.178, 13.212], [2.652, 2.762, 10.691], [0.572, 5.868, 11.754], [0.784, 2.546, 5.57], [5.471, 4.987, 5.621], [0.204, 5.222, 5.39], [9.85, 6.064, 7.709], [4.138, 6.441, 14.181], [7.21, 2.534, 9.35], [1.751, 10.005, 9.704], [6.724, 6.075, 7.682], [7.208, 5.363, 9.044], [1.615, 6.138, 9.395], [3.545, 3.967, 10.17], [0.132, 4.351, 11.327], [9.876, 7.841, 5.743], [8.093, 5.905, 5.581], [4.713, 0.451, 13.62], [2.8, 4.302, 5.509], [1.184, 4.244, 7.583], [7.407, 6.83, 11.591], [7.284, 2.587, 10.923], [2.239, 7.969, 11.139], [2.187, 1.984, 9.381], [4.284, 1.496, 16.064], [4.753, 4.027, 9.152], [7.852, 3.921, 8.68], [3.598, 0.368, 7.794], [8.024, 10.09, 8.538], [1.91, 6.436, 10.989], [2.53, 4.489, 14.184], [4.524, 2.376, 6.105], [1.084, 0.961, 5.873], [5.212, 10.276, 5.789], [9.383, 9.387, 5.985], [7.452, 9.189, 11.405], [10.249, 4.398, 9.762], [3.685, 1.938, 11.626], [1.238, 4.073, 5.971], [2.177, 0.593, 8.583], [4.113, 4.438, 7.762], [4.767, 9.312, 15.798], [6.049, 7.687, 5.774], [5.797, 5.066, 9.877], [2.629, 0.649, 5.393], [8.184, 9.523, 10.02], [4.97, 0.27, 15.219], [6.734, 9.429, 7.775], [9.28, 9.691, 7.59], [1.032, 0.646, 7.461], [9.407, 3.894, 12.244], [1.381, 3.318, 11.512], [3.121, 5.742, 11.802], [10.432, 10.447, 5.292], [4.257, 4.004, 6.204], [7.107, 10.455, 12.269], [7.031, 5.716, 12.653], [1.589, 9.432, 11.222], [0.16, 9.307, 11.918], [0.467, 5.274, 8.603], [3.385, 0.948, 12.848], [8.416, 8.032, 12.216], [2.545, 10.245, 12.249], [6.55, 6.152, 6.088], [5.7, 9.893, 21.868], [8.166, 8.474, 20.525], [3.151, 10.017, 21.981], [8.614, 10.086, 14.5], [3.83, 3.144, 18.207], [0.298, 1.113, 19.936], [9.941, 8.762, 13.784], [10.674, 10.045, 22.024], [10.002, 1.47, 21.671], [2.53, 1.725, 13.994], [0.427, 8.324, 19.945], [6.977, 5.146, 15.902], [9.769, 4.808, 21.538], [0.795, 9.83, 14.656], [0.954, 3.022, 18.483], [7.02, 6.324, 18.332], [6.468, 3.03, 17.548], [0.426, 5.022, 19.925], [3.262, 6.674, 21.909], [8.19, 4.622, 20.354], [2.927, 3.126, 15.711], [0.766, 3.133, 21.818], [8.635, 6.5, 21.999], [6.922, 10.078, 20.298], [6.574, 0.669, 15.319], [4.926, 4.217, 13.107], [5.57, 4.987, 19.862], [3.056, 6.238, 15.944], [5.73, 1.418, 20.062], [5.374, 8.631, 17.663], [4.405, 8.357, 21.419], [2.095, 3.129, 20.292], [8.104, 10.173, 16.566], [2.918, 8.384, 20.005], [1.807, 10.08, 20.375], [10.254, 1.714, 13.534], [4.457, 1.17, 21.672], [0.339, 1.172, 17.793], [9.301, 7.335, 15.023], [9.827, 8.149, 21.576], [0.575, 6.56, 21.88], [5.681, 8.345, 19.74], [2.996, 4.922, 20.064], [9.062, 4.559, 17.36], [5.983, 1.861, 22.68], [5.531, 4.89, 17.776], [9.855, 9.72, 17.295], [8.853, 3.08, 22.38], [7.131, 6.449, 20.481], [0.444, 4.979, 17.905], [8.241, 0.99, 20.95], [4.497, 6.777, 17.29], [4.525, 5.058, 21.573], [8.299, 6.609, 16.619], [8.963, 1.61, 16.931], [1.273, 1.789, 16.133], [1.821, 6.575, 18.257], [3.681, 3.134, 21.742], [1.613, 10.134, 18.272], [1.797, 7.728, 15.939], [9.91, 6.89, 17.739], [5.754, 6.886, 21.856], [2.935, 1.266, 20.15], [1.888, 6.584, 20.311], [8.086, 3.327, 16.235], [6.91, 10.373, 18.219], [6.213, 4.413, 22.36], [4.421, 4.481, 16.05], [4.982, 1.592, 18.118], [7.208, 8.344, 16.623], [0.88, 8.313, 17.573], [7.042, 2.927, 21.44], [7.761, 2.485, 13.843], [4.355, 10.216, 18.247], [7.484, 0.726, 13.745], [5.919, 5.498, 14.316], [9.534, 3.886, 14.916], [1.818, 4.662, 16.509], [6.448, 3.916, 11.95], [6.317, 8.014, 11.181], [0.98, 1.023, 14.537]]}, "run_times": ["melt and quench of 2 cells with the learned potential PET-MAD, 64 runs (153 atoms): 1,910 to 5,342 s each on 4 vCPUs (AMD EPYC, Intel Xeon).", "r²SCAN relaxation, 128 runs (153 atoms): 105 to 599 s each on 16 vCPUs (AMD EPYC, Intel Xeon).", "HSE06 single point, 3 runs (153 atoms): 315 to 392 s each on 16 vCPUs (AMD EPYC)."]}